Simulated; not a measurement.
{"formula": "Fe5Co2", "space_group": "I4/mmm", "property": "magnetic ground state among collinear orders", "method": {"name": "r²SCAN", "program": "dft", "known_error": "On metals of V to Ni other than oxides and halides in our tests, it told rightly whether a magnet has a net moment or is an antiferromagnet in 82 of 96, made strong magnets' net moments 14% too large on average, and gave moments to 13 of 22 that have no magnetic order. Its competing phases and elements may have used any of our builds. Put on one zero, their energies agreed within 0.13 meV per atom in nine of ten, but about one magnetic run in fifty ended in another state."}, "notes": ["The moments are spins alone, and a site's is that within a sphere whose radius is about 0.4 of its atom's shortest bond.", "A label such as Fe1 counts that element's sites, in the structure's order.", "Moments that are too large can reverse the polarisation's sign, as they do in iron.", "r²SCAN puts the magnetic metals Cr, Fe and Co too low in energy beside many of their compounds, so one that has been made can seem unstable, most of all where that element is among its competing phases.", "In our tests r²SCAN made most magnetic metals' net moments too large, a few by over half. A weak moment can be several times too large, and even a large one may not be real."], "caution": "Some of these results are doubtful; see the notes after them.", "values": {"magnetic_order": "ferromagnetic", "kind_of_order_is_decided_in_this_method": true, "net_moment_μB_per_formula_unit": 17.17, "magnetisation_T": 2.49, "site_moments_μB": {"Fe1": 2.74, "Fe2": 2.9, "Fe3": 2.79, "Co": 2.01}, "spin_polarisation_at_fermi_level_percent": -38, "list_of_orders": [{"order": "parallel spins", "energy_meV_per_magnetic_atom": 0}, {"order": "spins opposed in all of the Co–Co pairs at 2.44 Å, none of the Co–Fe2 pairs at 2.44 Å and none of the Fe2–Fe3 pairs at 2.49 Å", "energy_meV_per_magnetic_atom": 117}, {"order": "spins opposed in none of the Co–Co pairs at 2.44 Å, none of the Co–Fe2 pairs at 2.44 Å and all of the Fe2–Fe3 pairs at 2.49 Å", "energy_meV_per_magnetic_atom": 215}, {"order": "Co opposed to Fe (spins opposed in none of the Co–Co pairs at 2.44 Å, all of the Co–Fe2 pairs at 2.44 Å and none of the Fe2–Fe3 pairs at 2.49 Å)", "energy_meV_per_magnetic_atom": 252}]}, "structure": {"cell": {"a": 2.835, "c": 20.036}, "sites": [["Fe", "2a", 0, 0, 0], ["Fe", "4e", 0, 0, 0.1454], ["Fe", "4e", 0, 0, 0.4283], ["Co", "4e", 0, 0, 0.2848]], "relaxed_in": "r²SCAN", "starting_structure": "a calculated one from the Alexandria database"}, "ground_state": {"method": "r²SCAN", "program": "dft", "energy_above_hull_meV_per_atom": 59}, "notes_on_the_results": {"notes": ["By their coarse meshes of k-points, the list's energies can be several meV off.", "The polarisation is averaged over about 0.1 eV, and is negative since it favours the minority spin.", "The crystal lies 59 meV per atom above another structure of this formula, one from Alexandria in space group R-3m.", "This is the lowest state found from 35 collinear starts. The list's distances and energies, per Fe or Co atom, are from rougher runs with fewer k-points, on the structure relaxed from parallel spins. With the two compared states relaxed and with the full k-points, the best other state lies 109 meV per Fe or Co atom higher. The list leaves out further states, from +225 up."]}}